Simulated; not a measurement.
{"formula": "TaO(AsO4)", "space_group": "Pnma", "property": "relaxed structure and formation energy", "method": {"name": "r²SCAN", "program": "dft", "known_error": "On oxides and halides in our tests, it missed measured formation enthalpies by 0.07 eV per atom and volumes by 1% on average. Its competing phases and elements may have used any of our builds. Put on one zero, their energies agreed within 0.13 meV per atom in nine of ten, but about one magnetic run in fifty ended in another state."}, "notes": ["The values with spin–orbit coupling rest on a further run, with no atom moved. All the others leave it out.", "The hull is built from a list of measured and predicted phases of these elements, in the same method. Most of those were relaxed by a learned potential and then loosely by DFT, which in a few left the potential's cell as it was.", "In our tests the cohesive energies of 22 transition metals missed by 0.4 eV per atom on average, and a compound carries its elements' errors in proportion.", "A label such as O1 counts that element's sites, in the structure's order.", "The formation energy is relative to bcc Ta, black As (not its usual form) and O₂ molecules.", "The relaxed crystal is itself among the listed phases, one from the Materials Project.", "In a wide-gap oxide of Ti, V, Nb, Ta, Mo or W, the gap in r²SCAN is typically 0 to 15% below the measured edge of absorption, by our tests."], "caution": "Some of these results are doubtful; see the notes after them.", "structure": {"cell": {"a": 11.662, "b": 5.508, "c": 6.874}, "sites": [["Ta", "4c", 0.0589, 0.25, 0.161], ["As", "4c", 0.346, 0.25, 0.9723], ["O", "4a", 0, 0, 0], ["O", "4c", 0.2049, 0.25, 0.0183], ["O", "4c", 0.4142, 0.25, 0.1866], ["O", "8d", 0.1229, 0.0008, 0.3483]], "relaxed_in": "r²SCAN", "before_relaxation": {"source": "a calculated one from the Materials Project", "space_group": "Pnma", "cell": {"a": 11.681, "b": 5.52, "c": 6.881}, "sites": [["Ta", "4c", 0.0588, 0.25, 0.1609], ["As", "4c", 0.3459, 0.25, 0.9723], ["O", "4a", 0, 0, 0], ["O", "4c", 0.2045, 0.25, 0.0172], ["O", "4c", 0.4136, 0.25, 0.1878], ["O", "8d", 0.1226, 0.0015, 0.3483]]}}, "values": {"formation_energy_eV_per_atom": -2.218, "energy_above_hull_meV_per_atom": 9, "cohesive_energy_eV_per_atom": 5.79, "band_gap_eV": 3.69, "gap_is_direct": true, "least_direct_gap_eV": 3.69, "density_g_per_cm3": 5.05, "volume_Å3_per_atom": 15.77, "magnetic_order": "none", "formation_energy_with_spin_orbit_eV_per_atom": -2.214, "band_gap_with_spin_orbit_eV": 3.62, "least_direct_gap_with_spin_orbit_eV": 3.62, "dimensions_of_bonding": 3, "is_polar": false, "nearest_neighbours_Å": {"As–O": 1.66, "Ta–O": 1.9}, "neighbours": {"Ta": "6 O at 1.90 to 2.02 Å [TaO₆ octahedron, angles 85 to 93°]", "As": "4 O (2 at 1.66, 1 at 1.67 and 1 at 1.68 Å) [AsO₄ tetrahedron]", "O1": "2 Ta at 1.90 Å (180° apart)", "O2": "1 As at 1.68 Å and 1 Ta at 1.96 Å (As–O–Ta 161°)", "O3": "1 As at 1.67 Å and 1 Ta at 1.99 Å (As–O–Ta 150°)", "O4": "1 As at 1.66 Å and 1 Ta at 2.02 Å (As–O–Ta 166°)"}, "shortest_distances_of_other_pairs_Å": {"Ta–Ta": 3.79}, "lowest_mixture_of_other_formulas": [{"formula": "Ta9O21(AsO4)", "space_group": "I-4", "share_of_atoms": 0.556, "formation_energy_eV_per_atom": -2.934, "structure_is_by_analogy": true}, {"formula": "As2O5", "space_group": "P2_12_12_1", "share_of_atoms": 0.444, "formation_energy_eV_per_atom": -1.209, "structure_is_from": "the Materials Project"}], "energy_above_that_mixture_meV_per_atom": -50}, "notes_on_the_results": {"notes": ["A learned potential took the relaxation's first steps, and DFT finished it. Its relaxation looked for no distortion of lower symmetry, except any that an order of spins or orbitals brings. A separate calculation of its harmonic phonons, in the same method, gave an imaginary mode. That may mean that the crystal would distort at 0 K. These values are for the structure as given.", "Through its 6 O, Ta shares corners with 2 Ta (Ta–O–Ta 180°) and 4 As. Through its 4 O, As shares corners with 4 Ta.", "The crystal lies 9 meV per atom above another structure of this formula, one from our own calculations in space group Cmc2_1. That structure has a formation energy of −2.227 eV per atom and 15.6 Å³ per atom, and is listed with 14 atoms in its primitive cell. On its own mesh of k-points, that structure's gap is 4.1 eV in r²SCAN.", "No moments survive from a start with parallel spins.", "The band gap is direct, at Γ."]}, "run_times": {"relaxation_and_ground_state": ["The learned potential PET-MAD, first guess at the structure, which DFT may not use (28 atoms): 16 s on 4 vCPUs (AMD EPYC).", "r²SCAN single point, 3 runs (28 atoms): from 16 s (24 k-points, spin-polarised) to 16 s (18 k-points) on 4 vCPUs, summing to 48 s.", "r²SCAN relaxation (28 atoms, 24 k-points, 5 steps): 28 s on 4 vCPUs (Intel Xeon 6975P-C).", "r²SCAN single point with band energies (28 atoms, 24 k-points, bands at 60 k-points): 51 s on 4 vCPUs (Intel Xeon).", "r²SCAN single point with band energies (28 atoms, 24 k-points, bands at 21 k-points): 11 s on 16 vCPUs (Intel Xeon).", "r²SCAN+SOC single point with band energies (28 atoms, 18 k-points, bands at 11 k-points): 17 s on 16 vCPUs (Intel Xeon).", "Together these used 17 vCPU-minutes."]}}